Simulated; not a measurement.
{"formula": "Zr2S3", "space_group": "C2/m", "property": "electric field gradients and quadrupole couplings", "method": {"name": "r²SCAN", "program": "dft", "known_error": "In our tests on 74 crystals, 83 quadrupole couplings of various elements lay typically 10% from the measured ones, and within 25% four times in five, though small ones can be far off."}, "notes": ["The gradients are for atoms at rest. Vzz is the tensor's principal value of largest size. A coupling is the size of eQVzz/h, for the isotope's tabulated quadrupole moment Q (Stone, IAEA, INDC(NDS)-0833, 2021). A site's number counts its element's sites in the structure's order."], "caution": "Some of these results are doubtful; see the notes after them.", "values": {"sites": {"Zr1": {"Vzz_1e21_V_per_m2": 4.35, "asymmetry": 0.06, "isotope": "91Zr", "quadrupole_coupling_size_MHz": 18.5, "highest_NQR_line_MHz": 5.55}, "Zr2": {"Vzz_1e21_V_per_m2": 3.03, "asymmetry": 0.72, "isotope": "91Zr", "quadrupole_coupling_size_MHz": 12.9, "highest_NQR_line_MHz": 3.57}, "Zr3": {"Vzz_1e21_V_per_m2": -1.56, "asymmetry": 0.94, "isotope": "91Zr", "quadrupole_coupling_size_MHz": 6.62, "highest_NQR_line_MHz": 1.77}, "S1": {"Vzz_1e21_V_per_m2": 0.84, "asymmetry": 0.27, "Vzz_axis": "towards a neighbouring Zr", "isotope": "33S", "quadrupole_coupling_size_MHz": 1.41, "highest_NQR_line_MHz": 0.711}, "S2": {"Vzz_1e21_V_per_m2": 0.51, "asymmetry": 0.82, "Vzz_axis": "towards a neighbouring Zr", "isotope": "33S", "quadrupole_coupling_size_MHz": 0.863, "highest_NQR_line_MHz": 0.477}}}, "structure": {"cell": {"a": 6.296, "b": 10.891, "c": 6.34, "beta": 109.24}, "sites": [["Zr", "2a", 0, 0, 0], ["Zr", "2d", 0, 0.5, 0.5], ["Zr", "4g", 0, 0.3246, 0], ["S", "4i", 0.2506, 0, 0.7536], ["S", "8j", 0.2488, 0.3318, 0.7396]], "relaxed_in": "r²SCAN", "starting_structure": "a calculated one, made by putting other elements into a structure from the Materials Project or the Crystallography Open Database and relaxing it with the learned potential PET-OMat"}, "ground_state": {"method": "r²SCAN", "program": "dft", "energy_above_hull_meV_per_atom": 0, "magnetic_order": "none"}, "notes_on_the_results": {"notes": ["By Löwdin's projections, S1's p orbital along the axis of Vzz holds 1.54 electrons, and the two across it 1.57 each on average; S2's p orbital along the axis of Vzz holds 1.55 electrons, and the two across it 1.54 each on average. These counts move charge from anions to cations, so they compare only between sites with like neighbours, and to about 0.03 electron. In our tests an imbalance of under 0.2 electron followed the gradient poorly.", "At Zr1, Zr2 and Zr3, a coarser mesh of k-points may change the gradient by up to a quarter, or by 0.04 × 10²¹ V/m² where it is small.", "Where the asymmetry is near 1, Vzz's sign and axis say little.", "The remaining notes are on the crystal's structure and ground state.", "Learned potentials relaxed some other structures of this formula and put them higher, and DFT didn't calculate them, so one may still be lower."]}, "run_times": {"this_property": ["r²SCAN single point with electric field gradients, 2 runs (10 atoms): 13 s (10×10×10 k-mesh) and 21 s (13×13×13 k-mesh) on 16 vCPUs (AMD EPYC).", "r²SCAN single point (10 atoms, 8×8×8 k-mesh): 11 s on 16 vCPUs (AMD EPYC).", "Together these used 12 vCPU-minutes."]}}